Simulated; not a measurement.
{"formula": "PaNF", "space_group": "R-3m", "property": "Bader charges", "method": {"name": "r²SCAN, with Bader's analysis of the density", "program": "our DFT code", "known_error": "In our tests on over 100 crystals, our DFT code's and VASP's mean charges of an element differed by 0.01 e in the median, and by about 0.3 e at most, in perchlorates, where our DFT code's match a calculation with all the electrons."}, "notes": ["A Bader charge is not an oxidation state: in a salt it's usually smaller, and in an alloy it also counts how the atoms share the space.", "Our own script averages the atoms' charges, and gives any maximum of the density on a bond between two like atoms of a non-metal or metalloid to those atoms.", "The values leave out spin–orbit coupling.", "The remaining notes are on the crystal's structure and ground state.", "Few compounds of Pa have been made, so a missing competing phase is likelier than usual.", "A partly filled 5f shell has several states in r²SCAN, and a calculation can end in one that is up to 0.1 eV per atom above the lowest, with another gap and another ranking of the magnetic orders.", "r²SCAN puts the filled 5f levels of protactinium too high and the empty ones too low, so the real gap may be much wider than r²SCAN's, as it was by 1.5 to 2 eV in our tests of three dioxides.", "The ground state's two gaps alone don't show whether spin–orbit coupling has inverted the bands.", "With spin–orbit coupling a gap in r²SCAN is usually too narrow, unless the bands are inverted, so it needn't be nearer the real one than the gap without.", "r²SCAN can choose the wrong magnetic order, or give one to a crystal that really has none."], "caution": "The crystal's structure or ground state is in some doubt; see the notes after the results.", "structure": {"cell": {"a": 3.889, "c": 19.961}, "sites": [["Pa", "6c", 0, 0, 0.2361], ["N", "6c", 0, 0, 0.123], ["F", "6c", 0, 0, 0.3653]], "relaxed_in": "r²SCAN", "starting_structure": "a calculated one from the Open Quantum Materials Database"}, "values": {"mean_charges_e": {"Pa": 2.51, "N": -1.68, "F": -0.82}, "mean_basin_volumes_Å3": {"Pa": 17.7, "N": 13.6, "F": 12.3}}, "ground_state": {"method": "r²SCAN", "program": "our DFT code", "energy_above_hull_meV_per_atom": 4, "magnetic_order": "antiferromagnetic"}, "notes_on_the_results": {"notes": ["The remaining notes are on the crystal's structure and ground state.", "The ground state's moments on protactinium are the spins alone, without the orbital moments that spin–orbit coupling brings. The real moments on protactinium, and their order, may be quite different, or they may vanish."]}, "run_times": {"this_property": ["Our DFT code, r²SCAN single point with Bader charges (6 atoms, 500 k-points, spin-polarised): 78 s on 4 vCPUs (Intel Xeon)."]}}